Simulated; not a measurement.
{"what": "The passage of one Na atom through monolayer 1T-PtSe₂ with no defect.", "series": ["Metals through monolayer 1T-PtSe₂ with no defect (the metal changes)", "Na through openings in monolayer 1T-PtSe₂ (the opening changes)", "Na through sheets with no defect (the sheet changes)"], "method": "Plane-wave PAW DFT in our DFT code, with a smooth cutoff about 570 eV, Gaussian smearing of 0.01 eV, a dipole correction and a search for lower electronic states at each minimum and top. Structures, and every value that names no other method, are from r²SCAN+rVV10 on Γ alone, at its own lattice constant. The values of HSE06+rVV10, rev-vdW-DF2, RPBE are single points at those structures, and not their own minima or saddles. HSE06's rVV10 has our DFT code's own fitted damping. RPBE has no dispersion. Each value under energies includes the change that r²SCAN+rVV10 gave on a Γ-centred 3×3 k-mesh. The periodic cell is neutral, with one guest, and the sheet free-standing, with no substrate, metal film or field. Energies are static, with no zero-point or thermal terms, and with collinear spin and no spin–orbit coupling.", "search": "The learned potential PET-MAD-S 1.6 proposed the structures: it dropped the atom on up to ten spots of each face (or of one, where they're alike) and put it at 16 random places in the sheet, all within 2.4 Å of the cell's middle, and relaxed 14 ways through, of which 3 had their minima relaxed in DFT. The minima and tops given here were then relaxed in r²SCAN+rVV10, with every atom free and the cell fixed, the tops by a climbing elastic band. The atom was also dropped on any of the usual sites that those lacked in r²SCAN+rVV10 itself. The path is the lowest over all those hops, which may be joined through copies by symmetry. Hops that looked far lower than the highest weren't climbed. No path was tried on which the atom stays behind in place of one of the sheet's, so a lower route may exist. The landings and the path were chosen on the coarser k-mesh. In choosing the deepest minimum, one more within 0.15 eV of the lowest was also compared on the finer one.", "lab_check": "The barriers are unchecked, as we found no measured one for a metal's passage through a known opening. Against related measurements, mostly on supported sheets or bulk crystals, r²SCAN+rVV10 missed two of our marks. Taking a top under the free atom's energy plus 0.3 eV as passable, it gave 4 of 5 reported outcomes (3 of them inferred with DFT's help), but not the only one that was blocked, Au at bilayer silica. For K on graphene it gave a binding 46% (0.46 eV) stronger, and a height just over 7% lower, than those on graphite, against marks of 25% and 7%. It met our marks on 6 bond lengths in graphene's holes (1.2% off on average; 4 are EXAFS fits of N-doped carbon powders) and on adatoms' sites and magnetism (5 of 6 right, but not Co's site).", "known_errors": "The search can miss a lower path or minimum. A second one, with other random starts and twice the effort, moved 5 of 58 random cases' barriers by over 0.1 eV: one down by 0.4 eV (53%), and four up by 8 to 14%. Another learned potential led DFT to a barrier over 0.1 eV lower in 2 of 27 (by 4 to 5%), and to such a deeper minimum in 1 of 28 (by 7% of its binding). Cells about twice as large moved 10 barriers by 0.05 eV on average (1.5% of their mean, but 45% of the smallest), and their binding energies by up to 7%, though the cases that depend most on the k-mesh weren't among them. In 4 cases VASP, on the same structures, differed by up to 0.02 eV in the barrier (at most 8%) and up to 0.13 eV in the binding energy (29% of that one).", "definitions": "A minimum counts if the guest has pulled none of the sheet's atoms from its place, or else only where no other was found. A landing is the lowest such one that an atom dropped from that side relaxed into, which can lie within the sheet, or at which the proposed paths stopped at over 1.8 Å from the middle on that side, if the way from there has the same top. A barrier is the path's top over that landing, so it leaves out the energy to get away again afterwards. The binding energy is the free atom's and the empty sheet's, less that of the deepest minimum that counts, which needn't lie on the path. A height is over the sheet's middle plane, as that lies about the atom. The solid metal is bcc Na.", "empty_sheet": {"cell": "Pt16Se32", "unstrained_lattice_constant_A": 3.684, "faces_are_alike": true, "widest_straight_channel_radius_to_the_nuclei_A": 1.22, "cell_moment_muB": {"r²SCAN+rVV10": 0.0, "HSE06+rVV10": 0.0, "rev-vdW-DF2": 0.0, "RPBE": 0.0}, "highest_filled_and_lowest_empty_level_from_the_upper_vacuum_eV": {"r²SCAN+rVV10": [-5.87, -4.3], "HSE06+rVV10": [-6.06, -4.14]}}, "free_atom_moment_muB": {"r²SCAN+rVV10": 1.0, "HSE06+rVV10": 1.0, "rev-vdW-DF2": 1.0, "RPBE": 1.0}, "energies": {"barrier_from_above_eV": {"r²SCAN+rVV10": 4.14, "HSE06+rVV10": 4.32, "rev-vdW-DF2": 3.79, "RPBE": 3.76}, "binding_energy_eV": {"r²SCAN+rVV10": 1.71, "HSE06+rVV10": 1.61, "rev-vdW-DF2": 1.49, "RPBE": 1.22}, "top_over_the_free_atom_eV": {"r²SCAN+rVV10": 2.43, "HSE06+rVV10": 2.71, "rev-vdW-DF2": 2.29, "RPBE": 2.53}, "deepest_minimum_over_the_solid_metal_eV": {"r²SCAN+rVV10": -0.58}, "top_over_the_solid_metal_eV": {"r²SCAN+rVV10": 3.56}}, "agreement": {"barrier_from_above": "The 4 functionals span 0.56 eV (14% of r²SCAN+rVV10's value), and agree on the sign.", "binding_energy": "The 4 functionals span 0.49 eV (29% of r²SCAN+rVV10's value), and agree on the sign.", "top_over_the_free_atom": "The 4 functionals span 0.42 eV (17% of r²SCAN+rVV10's value), and agree on the sign."}, "rates": {"about": "log₁₀ of the passages a second of an atom at the upper landing, by Arrhenius's law with an assumed, and not calculated, attempt frequency of 10¹³ per second. It leaves out getting away on the far side, and the atom's leaving by easier ways.", "at_100_C": {"r²SCAN+rVV10": -42.9, "HSE06+rVV10": -45.3, "rev-vdW-DF2": -38.2, "RPBE": -37.8, "spread_in_decades": 7.6}, "at_400_C": {"r²SCAN+rVV10": -18.0, "HSE06+rVV10": -19.3, "rev-vdW-DF2": -15.4, "RPBE": -15.2, "spread_in_decades": 4.2}}, "landing_from_above": {"height_A": 3.33, "nearest_neighbours_A": {"Se": [2.89, 2.89, 2.89]}, "guest_hirshfeld_moment_muB": 0.05, "guest_bader_charge_e": 0.87, "largest_move_of_a_sheet_atom_A": 0.06, "cell_moment_muB": {"r²SCAN+rVV10": 1.0, "HSE06+rVV10": 1.0, "rev-vdW-DF2": 1.0, "RPBE": 1.0}, "about_the_moments": "On the finer k-mesh r²SCAN+rVV10 gives the cell 0.77 μB, so these moments, and the splitting of any levels, come partly from the coarser one.", "highest_filled_and_lowest_empty_level_from_the_upper_vacuum_eV": {"r²SCAN+rVV10": [-3.9, -3.59], "HSE06+rVV10": [-4.07, -3.47]}}, "top_of_the_path": {"height_A": -0.01, "nearest_neighbours_A": {"Pt": [2.46, 2.47, 3.14, 3.14], "Se": [2.67, 2.68]}, "guest_hirshfeld_moment_muB": 0.02, "guest_bader_charge_e": 0.81, "sheet_bonds_opened": ["Pt–Se from 2.51 to 4.47 Å", "Pt–Se from 2.51 to 4.49 Å"], "largest_move_of_a_sheet_atom_A": 1.23, "cell_moment_muB": {"r²SCAN+rVV10": 1.0, "HSE06+rVV10": 1.0, "rev-vdW-DF2": 1.0, "RPBE": 1.0}, "highest_filled_and_lowest_empty_level_from_the_upper_vacuum_eV": {"r²SCAN+rVV10": [-5.3, -5.0], "HSE06+rVV10": [-5.55, -4.94]}, "energy_of_bending_the_sheet_alone_eV": 4.41}, "path": {"about": "From above to below, in r²SCAN+rVV10, without the finer mesh. Energies count from the landing from above, and the images' include the smearing's entropy.", "steps": [{"minimum_eV": 0.0, "height_A": 3.33, "nearest_neighbours_A": {"Se": [2.89, 2.89, 2.89]}}, {"hop": "not climbed, as it looked far lower than the highest"}, {"minimum_eV": 0.06, "height_A": 3.3, "nearest_neighbours_A": {"Se": [2.9, 2.9, 2.9]}}, {"hop": "a copy of another by symmetry", "top_eV": 3.95, "images_height_A": [3.3, 3.44, 2.91, 1.99, 1.23, -0.01, -1.31, -2.64, -3.34], "images_eV": [0.06, 0.1, 0.5, 1.59, 3.43, 3.95, 3.11, 0.8, 0.0], "images_cell_moment_muB": [1.0, 1.0, 1.0, 1.0, 1.0, 1.0, 1.0, 1.0, 1.0]}, {"minimum_eV": 0.0, "height_A": -3.33, "nearest_neighbours_A": {"Se": [2.89, 2.89, 2.89]}}], "higher_paths_tops_eV": [4.01]}, "structures": {"about": "Cartesian positions in Å, from r²SCAN+rVV10, of the guest and of 24 of the sheet's atoms about its way.", "cell": [[14.737, 0.0, 0.0], [-7.368, 12.763, 0.0], [0.0, 0.0, 17.0]], "empty": ["Pt -0.92 1.60 0.00", "Se 0.92 0.53 1.33", "Se -0.92 -0.53 -1.33", "Pt -2.76 4.79 0.00", "Se -0.92 3.72 1.33", "Se -2.76 2.66 -1.33", "Pt 0.92 -1.60 0.00", "Se 2.76 -2.66 1.33", "Se 0.92 -3.72 -1.33", "Pt 2.76 1.60 0.00", "Se 4.61 0.53 1.33", "Se 2.76 -0.53 -1.32", "Pt 0.92 4.79 0.00", "Se 2.76 3.72 1.33", "Se 0.92 2.66 -1.33", "Se -4.61 -2.66 1.32", "Pt -4.61 1.60 0.00", "Se -2.76 0.53 1.33", "Se -4.61 -0.53 -1.33", "Se -4.61 3.72 1.33", "Pt -0.92 -4.79 0.00", "Pt -2.76 -1.60 0.00", "Se -0.92 -2.66 1.33", "Se -2.76 -3.72 -1.33"], "landing_from_above": ["Na -0.92 -0.53 3.35", "Pt -0.92 1.60 0.01", "Se 0.90 0.52 1.36", "Se -0.92 -0.53 -1.32", "Pt -2.76 4.79 0.00", "Se -0.92 3.73 1.33", "Se -2.75 2.65 -1.32", "Pt 0.92 -1.60 0.01", "Se 2.77 -2.66 1.33", "Se 0.92 -3.71 -1.32", "Pt 2.78 1.60 -0.01", "Se 4.61 0.54 1.32", "Se 2.75 -0.54 -1.32", "Pt 0.92 4.79 0.00", "Se 2.77 3.72 1.32", "Se 0.91 2.65 -1.32", "Se -4.61 -2.66 1.33", "Pt -4.62 1.60 -0.01", "Se -2.74 0.52 1.36", "Se -4.60 -0.54 -1.32", "Se -4.61 3.72 1.32", "Pt -0.92 -4.80 -0.01", "Pt -2.76 -1.60 0.01", "Se -0.92 -2.63 1.36", "Se -2.76 -3.71 -1.32"], "top_of_the_path": ["Na -1.84 0.02 -0.01", "Pt -0.54 2.06 -0.54", "Se 0.98 0.71 1.04", "Se -0.15 0.07 -2.08", "Pt -2.80 4.77 0.01", "Se -0.90 3.71 1.23", "Se -2.82 2.63 -1.30", "Pt 0.94 -1.42 -0.28", "Se 2.60 -2.58 1.23", "Se 0.88 -3.68 -1.41", "Pt 2.94 1.66 -0.18", "Se 4.63 0.54 1.30", "Se 2.91 -0.47 -1.49", "Pt 0.99 4.78 -0.13", "Se 2.83 3.73 1.22", "Se 1.42 2.85 -1.71", "Se -5.10 -2.95 1.70", "Pt -4.61 1.46 0.26", "Se -3.53 0.01 2.07", "Se -4.65 -0.69 -1.03", "Se -4.59 3.70 1.41", "Pt -0.91 -4.75 0.00", "Pt -3.13 -1.99 0.56", "Se -0.86 -2.59 1.28", "Se -2.84 -3.70 -1.17"]}, "run_times": ["relaxation with r²SCAN+rVV10 in our DFT code (3 atoms): 9 s on 8 vCPUs (AMD EPYC).", "starting structures, relaxed by the learned potential PET-MAD-S 1.6 (48 atoms): 30 s on 4 vCPUs (AMD EPYC).", "r²SCAN+rVV10 relaxations in our DFT code, with searches for lower electronic states, 8 runs (48 to 49 atoms): 60 to 323 s each on 16 vCPUs (AMD EPYC).", "a search for resting places and paths, by the learned potential PET-MAD-S 1.6 (49 atoms): 631 s on 8 vCPUs (AMD EPYC).", "r²SCAN+rVV10 climbing elastic band in our DFT code, with a search for lower electronic states at its top, 3 runs (49 atoms): 1,425 to 2,091 s each on 16 vCPUs (AMD EPYC).", "single points in our DFT code, with searches for lower electronic states, by r²SCAN+rVV10, rev-vdW-DF2, RPBE, 5 runs (1 to 49 atoms): 69 to 2,097 s each on 16 vCPUs (AMD EPYC, Intel Xeon 6975P-C).", "HSE06+rVV10 single point in our DFT code, started from r²SCAN+rVV10's, with searches for lower electronic states, 3 runs (1 to 49 atoms): 11 to 44 s each on one H200.", "single points in our DFT code, with searches for lower electronic states, by r²SCAN+rVV10 (48 atoms): 144 s on 16 vCPUs (AMD EPYC).", "HSE06+rVV10 single point in our DFT code, started from r²SCAN+rVV10's, with searches for lower electronic states (48 atoms): 31 s on one H100.", "r²SCAN+rVV10 relaxation of the solid metal in our DFT code (1 atoms): 19 s on 8 vCPUs (AMD EPYC)."]}